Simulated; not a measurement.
{"formula": "AgNbO3", "space_group": "Cmcm", "property": "Seebeck coefficient against doping and temperature", "of": {"carriers": "holes"}, "method": {"name": "Boltzmann equation at a constant relaxation time, on HSE06's bands with spin–orbit coupling, as our own script fitted them to its levels and r²SCAN's", "program": "The DFT code and BoltzTraP2 26.3.1"}, "notes": ["BoltzTraP2 interpolated the bands from 357 k-points that symmetry leaves distinct, and misses further points near the edges by about 2 meV.", "Each mass is that of one parabolic band with as many holes and the same conductivity or Seebeck coefficient.", "The values without an axis are for grains of all orientations side by side.", "While one sign of carrier conducts, the coefficient depends on how the relaxation time changes with energy, and not on its length. The second set of values has scattering in proportion to the density of states, which in doped crystals missed measurements by more, nearly always falling short, and sometimes had the wrong sign.", "Doping only moves the Fermi level in the static crystal's bands, which is crude at 10²¹ per cm³. Phonon drag and polarons are left out, and whether the crystal can be so doped or so heated isn't calculated.", "The remaining notes are on the crystal's structure and ground state.", "A real form can lie above another if it is made at high pressure or temperature. DFT can also misrank two forms, as r²SCAN puts rutile above anatase, and hcp Co above bcc.", "r²SCAN puts Cu's and Ag's filled d levels too high, so such a compound's gap is typically 0.8 to 1.5 eV too narrow, and can close."], "caution": "Some of these results are doubtful; see the notes after them.", "structure": {"cell": {"a": 7.806, "b": 7.87, "c": 7.886}, "sites": [["Ag", "4c", 0, 0.0041, 0.25], ["Ag", "4c", 0, 0.5061, 0.25], ["Nb", "8d", 0.25, 0.25, 0], ["O", "8e", 0.209, 0, 0], ["O", "8f", 0, 0.2889, 0.0343], ["O", "8g", 0.2154, 0.7436, 0.25]], "relaxed_in": "r²SCAN", "starting_structure": "a calculated one from the Materials Project"}, "values": {"net_doping_per_cm3": [1e+18, 1e+19, 1e+20, 1e+21], "seebeck_coefficient_microvolt_per_K": {"300 K": [620, 426, 261, 160], "600 K": [816, 618, 422, 241], "900 K": [874, 675, 477, 283]}, "seebeck_coefficient_with_scattering_by_density_of_states_microvolt_per_K": {"300 K": [462, 267, 97, -1], "600 K": [647, 449, 254, 86], "900 K": [741, 543, 346, 159]}, "seebeck_coefficient_by_axis_microvolt_per_K": {"a": {"300 K": [620, 425, 252, 133], "600 K": [795, 597, 401, 221], "900 K": [863, 665, 467, 274]}, "b": {"300 K": [600, 406, 241, 140], "600 K": [794, 596, 401, 223], "900 K": [860, 662, 464, 271]}, "c": {"300 K": [638, 445, 285, 190], "600 K": [840, 642, 445, 260], "900 K": [885, 687, 488, 292]}}, "conductivity_over_relaxation_time_1e18_per_ohm_m_s": {"300 K": [0.016, 0.15, 1.4, 9.5], "600 K": [0.0072, 0.072, 0.71, 6.3], "900 K": [0.0049, 0.049, 0.48, 4.6]}, "conductivity_over_relaxation_time_by_axis_1e18_per_ohm_m_s": {"a": {"300 K": [0.012, 0.12, 1.1, 7.1], "600 K": [0.005, 0.049, 0.48, 4.1], "900 K": [0.0031, 0.031, 0.31, 2.9]}, "b": {"300 K": [0.017, 0.16, 1.4, 8.8], "600 K": [0.0065, 0.065, 0.63, 5.4], "900 K": [0.004, 0.04, 0.4, 3.7]}, "c": {"300 K": [0.018, 0.18, 1.6, 13], "600 K": [0.01, 0.1, 1.0, 9.5], "900 K": [0.0075, 0.075, 0.75, 7.2]}}, "fermi_level_below_the_valence_band_top_eV": {"300 K": [-0.1, -0.04, 0.02, 0.1], "600 K": [-0.33, -0.21, -0.09, 0.04], "900 K": [-0.58, -0.4, -0.23, -0.04]}, "conductivity_mass_in_electron_masses": {"300 K": [1.8, 1.8, 2.1, 3.0], "600 K": [3.9, 3.9, 4.0, 4.5], "900 K": [5.8, 5.8, 5.8, 6.2]}, "seebeck_mass_in_electron_masses": {"300 K": [2.7, 2.7, 3.4, 6.7], "600 K": [6.1, 6.1, 6.2, 6.8], "900 K": [6.3, 6.3, 6.3, 6.4]}, "highest_power_factor_over_relaxation_time_1e10_W_per_m_K2_s": {"300 K": 24, "600 K": 37, "900 K": 37}, "doping_at_that_power_factor_per_cm3": {"300 K": 1e+21, "600 K": 1e+21, "900 K": 1e+21}, "seebeck_coefficient_at_that_power_factor_microvolt_per_K": {"300 K": 160, "600 K": 241, "900 K": 283}, "gap_of_these_bands_eV": 2.36}, "ground_state": {"method": "r²SCAN", "program": "dft", "energy_above_hull_meV_per_atom": 25, "magnetic_order": "none"}, "notes_on_the_results": {"notes": ["The bands are r²SCAN's, corrected by a fit to HSE06's own levels at 38 k-points. Near the edges the fit misses a point that is left out of it by about 6 meV, on average.", "The bands have a gap of 2.36 eV, against a gap of 1.35 eV in r²SCAN with spin–orbit coupling.", "Within 0.3 eV of their top, the valence bands have maxima at the zone-boundary point k = (0, 1, 0) (one valley), at the zone-boundary point k = (0, 1, 0) (one valley, 0.04 eV lower), at the zone-boundary point k = (0, 1, 0) (one valley, 0.11 eV lower), at the zone-boundary point k = (0.5, 0.5, 0.5) (2 valleys, shared by 2 bands, 0.13 eV lower) and further off at other points. Here k is in the reciprocal axes of the conventional cell. Valleys with a barrier of under 15 meV between them count as one.", "The highest power factor is sought among the dopings of 10¹⁷ to 10²¹ per cm³ that give the coefficient the carriers' own sign, and leave the Fermi level within 0.5 eV of the gap. At 300, 600 and 900 K it is still rising at one of those limits.", "The remaining notes are on the crystal's structure and ground state.", "The crystal lies 25 meV per atom above another structure of this formula, one built by analogy in space group C2/m.", "Another structure of this formula, a measured one (COD 1100916) in space group Pbcm, lies 9 meV per atom below the crystal."], "on_the_method": {"known_error": "In our only tests with gaps over 1 eV in r²SCAN, on three oxides and TiCoSb, whose gaps reach 2.2 eV, it fell short of all 14 measured coefficients, typically by a third."}}, "run_times": {"this_property": ["r²SCAN+SOC single point with band energies, 10 runs (20 atoms, 32 k-points): from 16 s (bands at 8 k-points) to 44 s (bands at 60 k-points) on 16 vCPUs (AMD EPYC), summing to 5.4 min.", "Gaussian-process model of a hybrid's correction to the bands, 3 runs: 3 to 4 s each on 4 vCPUs, summing to 10 s.", "HSE06+SOC single point with band energies, 5 runs (20 atoms, 3×3×3 k-mesh, bands at 6 k-points, light settings): 87 s to 1.7 min each on 32 vCPUs (AMD EPYC), summing to 7.9 min.", "BoltzTraP2, band interpolation and Boltzmann transport (20 atoms, 16 bands, 357 irreducible k-points): 6 s on 4 vCPUs (AMD EPYC).", "BoltzTraP2, band interpolation and search for valleys (20 atoms, 16 bands, 357 irreducible k-points): 4 s on 4 vCPUs (AMD EPYC).", "Together these used 5.7 vCPU-hours."]}}